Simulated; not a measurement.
{"formula": "AgZn2AlSe4", "space_group": "I-42m", "property": "point defect", "of": {"defect": "Si on Al's site"}, "method": {"name": "r²SCAN supercell at one k-point, searched from several starting structures in PBEsol, corrected for its size, and set against HSE06's band edges", "program": "VASP 6.6.1, with our DFT code for the band edges and the permittivity, and pydefect 0.10.1 for the correction"}, "notes": ["Charges from +1 to −1 were calculated, in a supercell of 48 atoms whose images lie 10.8 Å apart. There, at one mean-value k-point, away from Γ, VASP relaxed eleven defect structures with PBEsol, and then, with r²SCAN, the best at each charge that the defect held. A relaxation stops, often at its first step in the second functional, once it is predicted to gain under 4 meV more in the first or 8 meV in the second, and that gain is counted. One that runs out of steps may have up to 50 meV left. The size correction (after Kumagai and Oba) uses a static permittivity of 9.0 to 9.3 by axis.", "Only the nearest neighbours are listed, so longer bonds may be left out.", "The remaining notes are on the crystal's structure and ground state.", "r²SCAN puts Cu's and Ag's filled d levels too high, so such a compound's gap is typically 0.6 to 1.1 eV too narrow, and can close."], "caution": "Some of these results are doubtful; see the notes after them.", "values": {"host_band_gap_eV": 2.21, "stable_charges": [1, 0], "further_charges_may_be_stable": true, "transition_levels": [{"charges": "+1/0", "above_valence_band_eV": null, "below_conduction_band_eV": null}], "formation_energy_with_fermi_level_at_valence_band_top_eV": {"+1": -0.72, "0": null, "-1": 3.8}, "formation_energy_with_fermi_level_in_mid_gap_eV": 0.38, "growth_for_these_energies": {"favours_the_defect": "most", "chemical_potentials_from_elements_at_0_K_eV": {"Si": -0.45, "Al": -1.87}, "in_equilibrium_with": ["the phases into which the crystal would decompose, in its place", "elemental Ag", "solid AgAlSe₂ from the Materials Project", "solid SiSe₂ from the Materials Project"]}}, "structure": {"cell": {"a": 5.813, "c": 11.202}, "sites": [["Ag", "2a", 0, 0, 0], ["Zn", "4d", 0, 0.5, 0.25], ["Al", "2b", 0, 0, 0.5], ["Se", "8i", 0.2328, 0.2328, 0.3714]], "relaxed_in": "r²SCAN", "starting_structure": "a calculated one, made by putting other elements into a structure from the Materials Project or the Crystallography Open Database and relaxing it with the learned potential PET-OMat"}, "ground_state": {"method": "r²SCAN", "program": "our DFT code", "energy_above_hull_meV_per_atom": 10, "magnetic_order": "none"}, "notes_on_the_results": {"notes": ["Aligned by the mean electrostatic potential, HSE06's valence-band top lies 0.39 eV below r²SCAN's, and its conduction-band bottom 0.17 eV above r²SCAN's, whose gap is 1.65 eV with the supercell's settings. Unless it is said below, a deep level stays put while those edges move, so its depth changes by that edge's shift.", "The level (+1/0) isn't settled: at a charge of 0, the search for a trapped electron found only one that has at most a quarter of its orbital on any one atom, and whose depth this method can't give. It isn't known whether the defect can turn negative.", "At a charge of +1, it has 4 Se at 2.31 Å, where Al had 4 Se at 2.40 Å.", "At a charge of −1 it or the atoms near it can rearrange, but the best such structure that was found misses being stable by 0.13 eV where it comes nearest: it has 3 Se at 2.42 to 2.46 Å, 1 Ag at 2.81 Å and 1 Zn at 2.95 Å, where Al had 4 Se at 2.40 Å (of which 1 Se is now 3.83 Å away), and lies 1.6 Å off the site.", "These energies put the crystal 10 meV per atom above its competing phases of other formulas, which is within the functional's error, so it is taken as level with them, which narrows the chemical potentials' range or fixes them.", "These further numbers aren't settled. By r²SCAN's own states, at +1, 0 and −1, (+1/0) lies 0.16 eV inside the conduction band. At a charge of 0 the search for a trapped electron found one that is bound by 0.01 eV, but only 24% of it lies on its leading atom. The distortion that traps the electron costs 0.56 eV, so that its light would peak at 1.64 eV.", "These numbers aren't settled, and are only for information. With the Fermi level at the valence-band top, the formation energy came out at 1.46 eV or less at a charge of 0. A bound isn't a run's energy, but that of the next charge with a weakly bound carrier added.", "With the Fermi level less than 0.72 eV above the valence-band top its energy is below zero, so it would form until it had pushed the Fermi level back."], "on_the_method": {"known_error": "Twenty donors' levels were 0.15 eV from measured ones on average, but the seven deeper than 0.1 eV were 0.4 off and the worst 1.4; formation energies were 0.5 eV off for Schottky and Frenkel pairs, nearly all in halides, and a like calculation of neutral oxygen vacancies was 0.8 eV off."}}, "run_times": {"this_property": ["Our DFT code, r²SCAN single point (8 atoms, 75 k-points): 8 s on 4 vCPUs (Intel Xeon Platinum 8488C).", "Our DFT code, HSE06 single point with band energies (8 atoms, 75 k-points, bands at 3 k-points): 44 s on 16 vCPUs (Intel Xeon).", "Our DFT code, r²SCAN single point with band energies (8 atoms, 5×5×5 k-mesh, bands at 4 k-points): 10 s on 4 vCPUs (Intel Xeon).", "Our DFT code, r²SCAN DFPT Γ-point phonons, permittivity and Born charges with their ground state (8 atoms, 75 k-points, 7×7×7 k-mesh for the density and further k-points of its own for the field's response): 45 s on 16 vCPUs (AMD EPYC).", "pydefect, finite-size charge corrections, 14 runs: 2 to 3 s each on 4 vCPUs (AMD EPYC), summing to 31 s.", "Its runs, timed or not, include those on the perfect crystal, and any on an element, but not those behind its hull of competing phases."]}}